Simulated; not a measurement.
{"formula": "Na3PdRh3O8", "space_group": "R-3m", "property": "effective masses", "method": {"name": "r²SCAN without spin–orbit coupling or phonons, as the bare bands' conductivity masses, averaged over each edge's carriers at 300 K", "program": "The DFT code and BoltzTraP2 26.3.1"}, "notes": ["A carrier's mass is the harmonic mean over directions.", "The distance to the next band is the least at one k-point, among the states within 0.1 eV of the edge.", "Coordinates of k are in the reciprocal axes of the conventional cell."], "caution": "Some of these results are doubtful; see the notes after them.", "values": {"electron_mass_mₑ": 1.6, "electron_masses_by_direction_mₑ": {"in the ab plane": 1.5, "along c": 1.9}, "electron_density_of_states_mass_mₑ": 3.6, "effective_density_of_conduction_states_at_300_K_per_cm3": 1.7e+20, "conduction_bottom_at": "zone-boundary point k = (0, 0.5, 1)", "distance_to_the_next_conduction_band_eV": 0.29, "hole_mass_mₑ": 7.4, "hole_masses_by_direction_mₑ": {"in the ab plane": 7.0, "along c": 8.6}, "hole_density_of_states_mass_mₑ": 16, "effective_density_of_valence_states_at_300_K_per_cm3": 1.6e+21, "valence_top_at": "near k = (0, 0.37, 1.23)", "distance_to_the_next_valence_band_eV": 0.16}, "structure": {"cell": {"a": 6.157, "c": 15.718}, "sites": [["Na", "9d", 0.5, 0, 0.5], ["Pd", "3a", 0, 0, 0], ["Rh", "9e", 0.5, 0, 0], ["O", "6c", 0, 0, 0.2665], ["O", "18h", 0.1646, 0.8354, 0.0649]], "relaxed_in": "r²SCAN", "starting_structure": "a calculated one from the Alexandria database"}, "ground_state": {"method": "r²SCAN", "program": "dft", "energy_above_hull_meV_per_atom": 14, "magnetic_order": "none"}, "notes_on_the_results": {"notes": ["The valence band comes within 0.02 eV of its top at the zone-boundary point k = (0, 0.5, 1) too.", "The gap of these bands, 0.93 eV, is well under HSE06's with spin–orbit coupling, 2.14, but HSE06 can overstate the gaps of such compounds, so either may be the nearer.", "The remaining notes are on the crystal's structure and ground state.", "In our tests on compounds of Rh, Ir, Pd, Pt or Au with oxygen or a halogen, so narrow a gap in r²SCAN was typically 45 to 65% narrower than HSE06's, which may itself be too wide."], "on_the_method": {"known_error": "We have no test on bands as narrow as its holes', whose masses depend strongly on the functional, and whose real carriers often hop as small polarons."}}, "run_times": {"this_property": ["r²SCAN single point with band energies, 2 runs (15 atoms, 5×5×5 k-mesh): 7 s (bands at 1 k-point) and 9 s (bands at 44 k-points) on 4 vCPUs (AMD EPYC).", "r²SCAN single point with band energies, 4 runs (15 atoms, 5×5×5 k-mesh): from 12 s (bands at 158 k-points) to 30 s (bands at 320 k-points) on 16 vCPUs (Intel Xeon), summing to 77 s.", "BoltzTraP2, band interpolation and Boltzmann transport (15 atoms, 6 bands, 370 irreducible k-points): 5 s on 4 vCPUs (AMD EPYC).", "Together these used 22 vCPU-minutes."]}}